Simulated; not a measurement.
{"formula": "MgZrIrIn", "space_group": "F-43m", "property": "point defect", "of": {"defect": "Ir vacancy"}, "method": {"name": "r²SCAN supercell at one k-point, searched from several starting structures in PBEsol, corrected for its size, and set against HSE06's band edges", "program": "VASP 6.6.1, with our DFT code for the band edges and the permittivity, and pydefect 0.10.1 for the correction"}, "notes": ["Charges from +3 to −1 were calculated, in a supercell of 52 atoms whose images lie 10.4 Å apart. There, at one mean-value k-point, away from Γ, VASP relaxed eleven defect structures with PBEsol, and then, with r²SCAN, the best at each charge that the defect held. A relaxation stops, often at its first step in the second functional, once it is predicted to gain under 4 meV more in the first or 8 meV in the second, and that gain is counted. One that runs out of steps may have up to 50 meV left. The size correction (after Kumagai and Oba) uses a static permittivity of 36.", "This method has missed carriers that trap themselves on low-spin Co in its oxides, so it may miss one on Ir here, and a level near a band edge may in truth be deeper.", "The remaining notes are on the crystal's structure and ground state.", "In an intermetallic compound, boride, carbide or silicide of a transition metal, the gap in r²SCAN can be too wide as well as too narrow."], "caution": "Some of these results are doubtful; see the notes after them.", "structure": {"cell": {"a": 6.596}, "sites": [["Mg", "4a", 0, 0, 0], ["Zr", "4c", 0.25, 0.25, 0.25], ["Ir", "4b", 0.5, 0.5, 0.5], ["In", "4d", 0.75, 0.75, 0.75]], "relaxed_in": "r²SCAN", "starting_structure": "a calculated one from the Open Quantum Materials Database"}, "values": {"host_band_gap_eV": 1.1, "stable_charges": [1, 0, -1], "transition_levels": [{"charges": "+1/0", "above_valence_band_eV": 0.8, "below_conduction_band_eV": 0.31}, {"charges": "0/-1", "above_valence_band_eV": 0.93, "below_conduction_band_eV": 0.18}], "formation_energy_with_fermi_level_at_valence_band_top_eV": {"+3": 2.8, "+2": 2.39, "+1": 2.1, "0": 2.89, "-1": 3.82}, "formation_energy_with_fermi_level_in_mid_gap_eV": 2.65, "growth_for_these_energies": {"favours_the_defect": "most", "chemical_potentials_from_elements_at_0_K_eV": {"Ir": -1.2}, "in_equilibrium_with": ["the phases into which the crystal would decompose, in its place", "solid Mg₄₄Ir₇ from the Materials Project", "solid Mg₆IrIn₂ (structure by analogy)", "solid Zr₃Ir₂In₃ from OQMD", "solid MgZrIr₂ from the Materials Project"]}, "unpaired_electrons": {"+1": 0, "0": 1, "-1": 0}}, "ground_state": {"method": "r²SCAN", "program": "our DFT code", "energy_above_hull_meV_per_atom": 28, "magnetic_order": "none"}, "notes_on_the_results": {"notes": ["Aligned by the mean electrostatic potential, HSE06's valence-band top lies 0.20 eV below r²SCAN's, and its conduction-band bottom 0.02 eV above r²SCAN's, whose gap is 0.88 eV with the supercell's settings. These values leave out spin–orbit coupling, which narrows the ground state's gap by 0.02 eV. Unless it is said below, a deep level stays put while those edges move, so its depth changes by that edge's shift.", "At a charge of 0 and −1 the electron has a wide orbital made of the band's own states, so that electron's energy is counted from the conduction-band bottom, and moves with it from r²SCAN to HSE06.", "At a charge of +1, its 4 nearest Zr (at first 2.86 Å away) move by under 0.05 Å on average, its 4 nearest In (at first 2.86 Å away) move about 0.1 Å inwards, and its 6 nearest Mg (at first 3.30 Å away) move about 0.05 Å outwards. At a charge of 0, with one unpaired electron, its 4 nearest Zr (at first 2.86 Å away) move about 0.05 Å inwards, its 4 nearest In (at first 2.86 Å away) move about 0.1 Å inwards, and its 6 nearest Mg (at first 3.30 Å away) move about 0.05 Å outwards. At a charge of −1, its 4 nearest Zr (at first 2.86 Å away) move about 0.05 Å inwards, its 4 nearest In (at first 2.86 Å away) move about 0.1 Å inwards, and its 6 nearest Mg (at first 3.30 Å away) move about 0.05 Å outwards.", "These energies put the crystal 28 meV per atom above its competing phases of other formulas, which is within the functional's error, so it is taken as level with them, which narrows the chemical potentials' range or fixes them.", "The following capture's numbers are only for information, and aren't settled, since a carrier has a wide orbital, which so small a cell confines. At a charge of 0 the defect can capture a hole from the valence-band top, which frees 0.79 eV. The atoms then move, by 0.7 amu^½ Å in mass-weighted distance, and give 0.05 eV to phonons, so the emission peaks at 0.74 eV. Of that relaxation, 0.04 eV is the correction for the cell's size, mostly for the ions' polarisation beyond it. The motion and its forces are only those within the cell. They relax too little within the cell for the phonons' energy to be told from noise, but by a classical estimate the band is 0.12 eV wide at half its height at 300 K. As it came, that energy is 22 meV, for a Huang–Rhys factor of 2.4, which is only for information. The two states' parabolas cross 2.7 eV up, which is the classical barrier to capture without light. Any error in HSE06's gap passes into these energies.", "At a charge of +3 and +2, where it isn't stable, the last carriers may be the band's own, which only so small a cell holds near the defect. The charge 0 is stable by only 0.07 eV, which is within this method's error, so it may not be stable at all."], "on_the_method": {"known_error": "This sort of defect wasn't checked systematically, but donors' levels deeper than 0.1 eV were 0.4 eV from measured ones on average, and anion vacancies' 0.6 eV; formation energies were 0.5 eV off for Schottky and Frenkel pairs, nearly all in halides, and a like calculation of neutral oxygen vacancies was 0.8 eV off."}}, "run_times": {"this_property": ["Our DFT code, r²SCAN single point (4 atoms, 5×5×5 k-mesh): 4 s on 4 vCPUs (AMD EPYC).", "Our DFT code, HSE06 single point with band energies (4 atoms, 6×6×6 k-mesh, bands at 2 k-points): 23 s on 16 vCPUs (AMD EPYC).", "Our DFT code, r²SCAN single point with band energies (4 atoms, 7×7×7 k-mesh, bands at 4 k-points): 3 s on 4 vCPUs (AMD EPYC).", "Our DFT code, r²SCAN DFPT Γ-point phonons, permittivity and Born charges with their ground state (4 atoms, 6×6×6 k-mesh, further k-points of its own for the field's response): 15 s on 4 vCPUs (AMD EPYC).", "pydefect, finite-size charge corrections, 16 runs: 2 s each on 4 vCPUs, summing to 32 s.", "Its runs, timed or not, include those on the perfect crystal, and any on an element, but not those behind its hull of competing phases."]}}